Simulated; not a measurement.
{"formula": "Zn2GeSiN4", "space_group": "I-42m", "property": "Seebeck coefficient against doping and temperature", "of": {"carriers": "holes"}, "method": {"name": "Boltzmann equation at a constant relaxation time, on HSE06's bands with spin–orbit coupling, as our own script fitted them to its levels and r²SCAN's", "program": "The DFT code and BoltzTraP2 26.3.1", "known_error": "In our only tests with gaps over 1 eV in r²SCAN, on three oxides and TiCoSb, whose gaps reach 2.2 eV, it fell short of all 14 measured coefficients, typically by a third."}, "notes": ["BoltzTraP2 interpolated the bands from 178 k-points that symmetry leaves distinct, and misses further points near the edges by about 1 meV.", "Each mass is that of one parabolic band with as many holes and the same conductivity or Seebeck coefficient.", "The values without an axis are for grains of all orientations side by side.", "While one sign of carrier conducts, the coefficient depends on how the relaxation time changes with energy, and not on its length. The second set of values has scattering in proportion to the density of states, which in doped crystals missed measurements by more, nearly always falling short, and sometimes had the wrong sign.", "Doping only moves the Fermi level in the static crystal's bands, which is crude at 10²¹ per cm³. Phonon drag and polarons are left out, and whether the crystal can be so doped or so heated isn't calculated.", "The remaining notes are on the crystal's structure and ground state.", "The gap in r²SCAN is typically 20 to 30% too narrow, by our tests."], "caution": "Some of these results are doubtful; see the notes after them.", "structure": {"cell": {"a": 4.309, "c": 9.227}, "sites": [["Zn", "4d", 0, 0.5, 0.25], ["Ge", "2a", 0, 0, 0], ["Si", "2b", 0, 0, 0.5], ["N", "8i", 0.2383, 0.2383, 0.3919]], "relaxed_in": "r²SCAN", "starting_structure": "a calculated one from the Alexandria database"}, "values": {"net_doping_per_cm3": [1e+18, 1e+19, 1e+20, 1e+21], "seebeck_coefficient_microvolt_per_K": {"300 K": [650, 452, 258, 104], "600 K": [750, 551, 355, 173], "900 K": [802, 603, 406, 214]}, "seebeck_coefficient_with_scattering_by_density_of_states_microvolt_per_K": {"300 K": [605, 407, 211, 50], "600 K": [686, 488, 291, 114], "900 K": [742, 544, 347, 161]}, "seebeck_coefficient_by_axis_microvolt_per_K": {"a": {"300 K": [645, 447, 252, 97], "600 K": [741, 543, 347, 166], "900 K": [794, 596, 399, 208]}, "c": {"300 K": [851, 652, 446, 175], "600 K": [844, 645, 444, 227], "900 K": [859, 660, 461, 256]}}, "conductivity_over_relaxation_time_1e18_per_ohm_m_s": {"300 K": [0.02, 0.2, 2.0, 19], "600 K": [0.018, 0.18, 1.8, 17], "900 K": [0.016, 0.16, 1.6, 15]}, "conductivity_over_relaxation_time_by_axis_1e18_per_ohm_m_s": {"a": {"300 K": [0.03, 0.3, 2.9, 25], "600 K": [0.025, 0.25, 2.5, 23], "900 K": [0.021, 0.21, 2.1, 20]}, "c": {"300 K": [0.0015, 0.015, 0.18, 5.0], "600 K": [0.0043, 0.043, 0.45, 5.7], "900 K": [0.0054, 0.054, 0.55, 6.0]}}, "fermi_level_below_the_valence_band_top_eV": {"300 K": [-0.14, -0.08, -0.01, 0.09], "600 K": [-0.33, -0.21, -0.08, 0.06], "900 K": [-0.54, -0.36, -0.18, 0.02]}, "conductivity_mass_in_electron_masses": {"300 K": [1.4, 1.4, 1.4, 1.5], "600 K": [1.6, 1.6, 1.6, 1.7], "900 K": [1.7, 1.8, 1.8, 1.8]}, "seebeck_mass_in_electron_masses": {"300 K": [3.4, 3.4, 3.4, 3.8], "600 K": [3.6, 3.6, 3.7, 3.8], "900 K": [3.6, 3.6, 3.6, 3.6]}, "highest_power_factor_over_relaxation_time_1e10_W_per_m_K2_s": {"300 K": 20, "600 K": 51, "900 K": 70}, "doping_at_that_power_factor_per_cm3": {"300 K": 1e+21, "600 K": 1e+21, "900 K": 1e+21}, "seebeck_coefficient_at_that_power_factor_microvolt_per_K": {"300 K": 104, "600 K": 173, "900 K": 214}, "gap_of_these_bands_eV": 3.22}, "ground_state": {"method": "r²SCAN", "program": "dft", "energy_above_hull_meV_per_atom": 73, "magnetic_order": "none"}, "notes_on_the_results": {"notes": ["The bands are r²SCAN's, corrected by a fit to HSE06's own levels at 57 k-points. Near the edges the fit misses a point that is left out of it by about 2 meV, on average.", "The bands have a gap of 3.22 eV, against a gap of 2.22 eV in r²SCAN with spin–orbit coupling.", "Within 0.3 eV of their top, the valence bands have maxima at the zone-boundary point k = (0.5, 0.5, 0) (one valley) and at Γ (one valley, shared by 2 bands, 0.06 eV lower). Here k is in the reciprocal axes of the conventional cell. Valleys with a barrier of under 15 meV between them count as one.", "The highest power factor is sought among the dopings of 10¹⁷ to 10²¹ per cm³ that give the coefficient the carriers' own sign, and leave the Fermi level within 0.5 eV of the gap. At 300, 600 and 900 K it is still rising at one of those limits.", "The remaining notes are on the crystal's structure and ground state.", "Another structure of this formula, one from the Materials Project in space group P2_1, lies 67 meV per atom below the crystal."]}, "run_times": {"this_property": ["r²SCAN+SOC single point with band energies, 2 runs (8 atoms, 128 k-points): 14 s (bands at 50 k-points) and 15 s (bands at 113 k-points) on 16 vCPUs (Intel Xeon).", "r²SCAN+SOC single point with band energies, 4 runs (8 atoms, 128 k-points): from 16 s (bands at 4 k-points) to 27 s (bands at 32 k-points) on 4 vCPUs (Intel Xeon), summing to 85 s.", "Gaussian-process model of a hybrid's correction to the bands, 3 runs: 1 to 2 s each on 4 vCPUs (AMD EPYC), summing to 5 s.", "HSE06+SOC single point with band energies, 2 runs (8 atoms, 75 k-points, light settings): 89 s (bands at 20 k-points) and 1.8 min (bands at 25 k-points) on 16 vCPUs (Intel Xeon).", "BoltzTraP2, band interpolation and Boltzmann transport (8 atoms, 10 bands, 178 irreducible k-points): 7 s on 4 vCPUs (AMD EPYC).", "BoltzTraP2, band interpolation and search for valleys (8 atoms, 10 bands, 178 irreducible k-points): 4 s on 4 vCPUs (AMD EPYC).", "Together these used 66 vCPU-minutes."]}}